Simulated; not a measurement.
{"fragment": "Mo(CO)2", "formula": "MoC2O2", "covered_by": "C*, 13 in the cell, or 11.6 a nm²", "face": "Mo(110)", "about": "Part of a network of reactions for the thermal atomic layer deposition of Mo on itself. The slab was cut from the crystal at rev-vdW-DF2's lattice (a = 3.149 Å), and is 6.7 Å thick, with its lowest 50% of atoms held. In rev-vdW-DF2's tests of this slab with Cl, CO and an adatom, a finer k-mesh than the energies' moved an energy of adsorption by up to 0.03 eV (1.5%), a wider cell (where the site was the same) by 0.02 eV (0.8%), and more held layers by 0.02 eV (0.9%), where the percentages are of those energies' mean size. ", "method": "Plane-wave PAW DFT in our DFT code. rev-vdW-DF2 made the structures and vibrations, from starts that learned potentials proposed, and r²SCAN+rVV10, optB88-vdW and RPBE are single points on those structures. optB88-vdW is close kin to rev-vdW-DF2, so their agreement shows little. RPBE has no dispersion, so it binds large fragments too weakly, to the slab and to each other. A star marks what is adsorbed. Energies are electronic, with no zero-point energy unless they say so. PET-MAD ran with D3 dispersion. The slab is Mo64, with its lowest 32 atoms held, in a cell of 1.12 nm² by 22.5 Å, with a dipole correction. Its k-mesh is 2×2 shifted for structures and 3×3 for energies, which are extrapolated from a Gaussian smearing of 0.2 eV. Each energy had a search for lower electronic states. rev-vdW-DF2's also tested for a magnet, and the other methods have spin only where it found one. In a bond or a structure the slab's atoms are marked (s) and the layer's (l), and z is from the slab's highest atom under the layer alone. Atoms count as bonded within 1.22 times the sum of their covalent radii plus 0.1 Å, and hollows of different stacking aren't told apart. Wavenumbers are with the slab held still, so by the reduced mass the stretch of a bond to one of its atoms is too low, by up to about half where that atom is much the lighter. The layer is held still too, so the stretch of a heavy atom's bond to one of its light atoms can be several times too low. The layer's copies are spectators, and whatever the equation names is added to them. Every structure has that same count, which stay whole on the slab but are arranged anew, and its energy is taken against the layer alone, as its own search arranged it, which needn't be the lowest way. What is added can squeeze the spectators into the rest of a small cell, which can cost more than on a wide face at this coverage. Only a metal atom that is added, bare or in a complex, may bond to spectators, and not if one of its ligands is their like. Any other bond to one counts as another species, and so as another step. Whether such a layer would form, or last at a process's temperature, isn't tested here.", "the_layer_alone_in_rev-vdW-DF2": {"copies_by_their_bonds": {"C to 5 Mo": 7, "C to 3 Mo": 3, "C to 4 Mo": 2, "C to 6 Mo": 1}, "copies_under_a_slab_atom": 6, "it_rebuilds_the_face": "It moves atoms of the slab by up to about 1.6 Å."}, "known_errors": ["Against 9 binding energies of H, O and small molecules on Ru, Rh and Ir, derived from measurements, the mean absolute error was 0.33 eV (29% of the mean size) in rev-vdW-DF2, 0.49 (43%) in r²SCAN+rVV10, 0.33 (29%) in optB88-vdW and 0.29 (25%) in RPBE. In rev-vdW-DF2, all of them were too strong. RPBE's error is mostly that of NH₃ and two alkanes, which it binds too weakly or not at all. In rev-vdW-DF2, 7 differences between them of over 0.2 eV (0.61 on average) were 25% off, and 100% had the right sign. So rev-vdW-DF2 missed our pass mark (0.2 eV and 25%, with differences under 50% off and 85% right in sign). Trends between faces are barely tested. No measured case had a halogen, a precursor or a large ligand, or was on Mo or a compound.", "In all 26 whole reactions that were checked against tabulated enthalpies (of metal halides, carbonyls and RuO₄), all four methods put the way from the gaseous precursor to the film too far uphill, by a mean 1.6 to 1.9 eV a molecule (47% to 57% of the mean size). Their spread doesn't show this error, and how it's shared among the steps is unknown.", "That check is of clean faces. Among spectators only two values were checked, water's binding among O on Ru and CO's barrier to burning among O on Rh (with 0.44 of a layer, against the measured 0.5), and the mean absolute error was 0.18 eV (20% of the mean size) in rev-vdW-DF2, 0.33 (37%) in r²SCAN+rVV10, 0.18 (21%) in optB88-vdW and 0.27 (30%) in RPBE. These are too few for a pass.", "A lower arrangement may exist. A fragment that is no step's reactant has seldom had such a start.", "Of 161 random states and tops on covered faces, a search twice as long from another seed found one lower by over 0.1 eV for 29 (18%), by 1.12 eV at most, and only a higher one for 25. It found one for 1 of the 2 that had none.", "In 14 random cases with no spin in the narrower cells, VASP's r²SCAN+rVV10 gave the saddles' heights over their two ends within 0.008 eV of this program's on average (1.0% of their mean size), and 0.04 eV at worst."], "search": "The learned potential PET-MAD relaxed 128 starts, and then 64 changes to the lowest. Some were set aside, as two spectators came within bonding distance (58 starts); it bonded to a spectator (6 starts); it broke up (1 start). Another learned potential relaxed the lowest again. DFT relaxed 3 of the proposed structures.", "reaction": "Mo(solid) + 2 CH4(g) + 2 H2O(g) → Mo(CO)2* + 6 H2(g)", "its_energy_eV": {"covered": {"rev-vdW-DF2": 1.1, "r²SCAN+rVV10": 1.52, "optB88-vdW": 0.92, "RPBE": 2.15, "range": "1.23 eV, 86% of their mean size (0.60 eV without RPBE)", "signs": "agree"}, "clean": {"rev-vdW-DF2": 1.98, "r²SCAN+rVV10": 2.27, "optB88-vdW": 1.87, "RPBE": 3.02}}, "rise_from_the_clean_face_eV": {"rev-vdW-DF2": -0.87, "r²SCAN+rVV10": -0.75, "optB88-vdW": -0.95, "RPBE": -0.87, "range": "0.20 eV, 23% of their mean size (0.20 eV without RPBE)", "signs": "agree"}, "in_rev-vdW-DF2": {"bonded": "Mo to 5 Mo; C to 1 Mo; C to 3 Mo; O to 1 Mo; Mo to a spectator's C", "bonded_on_the_clean_face": "Mo to 4 Mo; C to 3 Mo (×2); O to 1 Mo (×2)", "bonds_to_the_slab_Å": {"Mo1–Mo(s)": [2.63, 2.89, 2.94, 3.0, 3.22], "C2–Mo(s)": [1.94], "C4–Mo(s)": [2.21, 2.26, 2.43], "O5–Mo(s)": [2.04]}, "own_bonds_Å": {"Mo1–C2": 2.22, "Mo1–O3": 2.22, "C2–O3": 1.23, "Mo1–C4": 1.99, "C4–O5": 1.33}, "bader_charge_e": -1.0, "bader_charges_e": {"Mo1": 1.05, "C2": 0.32, "O3": -1.12, "C4": -0.21, "O5": -1.04}, "work_function_eV": {"the_layer_alone": 4.56, "with_it": 4.97}, "wavenumbers_cm-1": "82 145 165 188 208 275 323 345 401 415 450 528 611 1152 1555", "to_the_nearest_spectators_Å": ["Mo1–C(l) 2.01", "C4–C(l) 3.09", "C2–C(l) 3.15"], "structure_Å": "Mo1 0.00 0.00 0.73; C2 0.46 2.17 0.88; O3 0.34 1.77 2.03; C4 1.61 -1.17 0.78; O5 2.25 -1.85 1.72; Mo(s) -3.15 -0.14 0.07; Mo(s) 0.43 -2.31 -1.02; Mo(s) -0.94 0.05 -1.72; Mo(s) 0.40 2.38 -1.05; Mo(s) 2.25 -0.06 -1.08; Mo(s) 3.11 -2.62 0.04; C(l) -1.36 -1.27 -0.04; C(l) 3.86 -1.33 -1.33; C(l) -1.23 3.71 -1.28"}, "doubts": ["Some of these results are doubtful; see the notes after them."], "notes_on_the_results": {"doubts": ["Mo(CO)2*, with the layer, moves an atom of the slab by about 1.75 Å, so it doesn't simply lie on the face as that was cut."]}, "run_times": ["a search for a fragment's layers with the learned potential PET-MAD (82 atoms): 2,179 s on 16 vCPUs (AMD EPYC).", "anneals by molecular dynamics, and relaxations with a learned potential, and not DFT (77 atoms): 88 s on one shared H100.", "relaxations with a learned potential, and not DFT, 2 runs (77 to 82 atoms): 1 to 2 s each on one shared H100.", "rev-vdW-DF2 relaxation of a slab in our DFT code, 8 runs (77 to 82 atoms): 50 to 194 s each on 16 vCPUs (AMD EPYC, Intel Xeon).", "rev-vdW-DF2 single point on a slab in our DFT code, with a search for lower electronic states, 5 runs (77 to 82 atoms): 27 to 466 s each on 16 vCPUs (AMD EPYC, Intel Xeon).", "a search for a fragment's poses with the learned potential PET-MAD (69 atoms): 165 s on 16 vCPUs (AMD EPYC).", "a search for a fragment's poses among spectators with the learned potential PET-MAD (82 atoms): 894 s on 16 vCPUs (AMD EPYC).", "r²SCAN+rVV10 single point on a slab in our DFT code, with a search for lower electronic states, 3 runs (77 to 82 atoms): 110 to 264 s each on 16 vCPUs (AMD EPYC, Intel Xeon).", "optB88-vdW single point on a slab in our DFT code, with a search for lower electronic states, 3 runs (77 to 82 atoms): 45 to 63 s each on 16 vCPUs (AMD EPYC).", "RPBE single point on a slab in our DFT code, with a search for lower electronic states, 3 runs (77 to 82 atoms): 33 to 54 s each on 16 vCPUs (AMD EPYC).", "rev-vdW-DF2 force constants of an adsorbate by finite differences in our DFT code (82 atoms): 457 s on 16 vCPUs (AMD EPYC)."]}